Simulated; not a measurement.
{"formula": "La2GeI2", "space_group": "P-3m1", "property": "Seebeck coefficient against doping and temperature", "of": {"carriers": "holes"}, "method": {"name": "Boltzmann equation at a constant relaxation time, on HSE06's bands with spin–orbit coupling, as our own script fitted them to its levels and r²SCAN's", "program": "The DFT code and BoltzTraP2 26.3.1", "known_error": "In our tests on 16 doped crystals with gaps under 1 eV in r²SCAN, it missed 66 measured coefficients by 20 μV/K in the median, and nine in ten by under 70. Our checks add no k-points between the lines that a note describes, so a value can occasionally be off by several times what they show, above all where many bands cross near an edge, as in a supercell."}, "notes": ["The undoped values hang on the gap, and the coefficient above all on the assumption that electrons and holes have the same relaxation time. At 300 K they hold only for a perfect crystal, since a real one's defects can outnumber so few carriers.", "Each mass is that of one parabolic band with as many holes and the same conductivity or Seebeck coefficient. Those are of the holes alone, and count the undoped crystal's own among them.", "While one sign of carrier conducts, the coefficient depends on how the relaxation time changes with energy, and not on its length. The second set of values has scattering in proportion to the density of states, which in doped crystals missed measurements by more, nearly always falling short, and sometimes had the wrong sign.", "Doping only moves the Fermi level in the static crystal's bands, which is crude at 10²¹ per cm³. Phonon drag and polarons are left out, and whether the crystal can be so doped or so heated isn't calculated."], "caution": "Some of these results are doubtful; see the notes after them.", "values": {"net_doping_per_cm3": [1e+18, 1e+19, 1e+20, 1e+21], "seebeck_coefficient_microvolt_per_K": {"300 K": [528, 335, 180, 142], "600 K": [78, 511, 341, 177], "900 K": [-221, -10, 363, 193]}, "seebeck_coefficient_with_scattering_by_density_of_states_microvolt_per_K": {"300 K": [438, 243, 76, 62], "600 K": [-194, 351, 201, 118], "900 K": [-340, -254, 234, 152]}, "seebeck_coefficient_by_axis_microvolt_per_K": {"a": {"300 K": [531, 337, 182, 143], "600 K": [101, 514, 343, 178], "900 K": [-212, 3, 365, 194]}, "c": {"300 K": [473, 279, 125, 54], "600 K": [-389, 352, 235, null], "900 K": [-375, -340, 198, null]}}, "conductivity_over_relaxation_time_1e18_per_ohm_m_s": {"300 K": [0.024, 0.24, 2.0, 19], "600 K": [0.044, 0.2, 1.9, 19], "900 K": [0.63, 0.54, 1.8, 17]}, "conductivity_over_relaxation_time_by_axis_1e18_per_ohm_m_s": {"a": {"300 K": [0.035, 0.34, 2.9, 28], "600 K": [0.064, 0.29, 2.8, 28], "900 K": [0.9, 0.78, 2.7, 26]}, "c": {"300 K": [0.0026, 0.025, 0.16, 0.76], "600 K": [0.0062, 0.011, 0.092, null], "900 K": [0.098, 0.063, 0.066, null]}}, "undoped_seebeck_coefficient_microvolt_per_K": {"300 K": -594, "600 K": -341, "900 K": -239}, "undoped_seebeck_coefficient_with_scattering_by_density_of_states_microvolt_per_K": {"300 K": -631, "600 K": -446, "900 K": -344}, "undoped_seebeck_coefficient_by_axis_microvolt_per_K": {"a": {"300 K": -564, "600 K": -327, "900 K": -232}, "c": {"300 K": -899, "600 K": -529, "900 K": -375}}, "undoped_conductivity_over_relaxation_time_1e18_per_ohm_m_s": {"300 K": 7.4e-05, "600 K": 0.054, "900 K": 0.65}, "undoped_conductivity_over_relaxation_time_by_axis_1e18_per_ohm_m_s": {"a": {"300 K": 0.0001, "600 K": 0.075, "900 K": 0.93}, "c": {"300 K": 2e-05, "600 K": 0.011, "900 K": 0.1}}, "undoped_carriers_of_each_sign_per_cm3": {"300 K": 720000000000000.0, "600 K": 6e+17, "900 K": 7.9e+18}, "fermi_level_below_the_valence_band_top_eV": {"300 K": [-0.09, -0.03, 0.04, 0.16], "600 K": [-0.25, -0.15, -0.02, 0.13], "900 K": [-0.31, -0.27, -0.11, 0.09]}, "conductivity_mass_in_electron_masses": {"300 K": [1.2, 1.2, 1.4, 1.5], "600 K": [1.5, 1.5, 1.5, 1.5], "900 K": [1.6, 1.6, 1.6, 1.6]}, "seebeck_mass_in_electron_masses": {"300 K": [1.3, 1.3, 1.7, 5.7], "600 K": [3.0, 3.1, 3.3, 3.9], "900 K": [3.1, 3.1, 3.1, 3.0]}, "highest_power_factor_over_relaxation_time_1e10_W_per_m_K2_s": {"300 K": 38, "600 K": 59, "900 K": 65}, "doping_at_that_power_factor_per_cm3": {"300 K": 1e+21, "600 K": 1e+21, "900 K": 1e+21}, "seebeck_coefficient_at_that_power_factor_microvolt_per_K": {"300 K": 142, "600 K": 177, "900 K": 193}, "gap_of_these_bands_eV": 0.55}, "structure": {"cell": {"a": 4.471, "c": 10.877}, "sites": [["La", "2d", "1/3", "2/3", 0.1544], ["Ge", "1a", 0, 0, 0], ["I", "2d", "1/3", "2/3", 0.6564]], "relaxed_in": "r²SCAN+rVV10", "starting_structure": "a measured one from the Crystallography Open Database"}, "ground_state": {"method": "r²SCAN+rVV10", "program": "dft", "energy_above_hull_meV_per_atom": 0, "magnetic_order": "none"}, "notes_on_the_results": {"notes": ["The bands are r²SCAN's, corrected by a fit to HSE06's own levels at 43 k-points. Near the edges the fit misses a point that is left out of it by about 1 meV, on average.", "The bands have a gap of 0.55 eV, against a gap of 0.49 eV in r²SCAN with spin–orbit coupling. HSE06 places f bands only roughly, so these results would be unreliable if the narrow f bands of La lay near a band edge, which this calculation doesn't tell.", "Within 0.3 eV of their top, the valence bands have maxima at Γ (one valley), at Γ (one valley, 0.13 eV lower) and at L (3 valleys, 0.14 eV lower). Valleys with a barrier of under 15 meV between them count as one. Where two bands cross, the interpolation can make the crossing look like a valley.", "The sums count the calculated bands' states within 1.2 eV of the band edges, with BoltzTraP2's limit on the Fermi function's argument (fd._FD_XMAX) set to 60. For the second set, our script finds the mean squared velocity at each energy in bins of 0.005 meV, on up to eight randomly shifted k-meshes.", "BoltzTraP2 interpolated the bands from 440 k-points that symmetry leaves distinct, and misses further points near the edges by about 1 meV. The crystal's lattice planes lie up to 10.9 Å apart, so each k-point near a band edge was put on a line of 12 across the zone, at right angles to those planes. As a check, the sums were repeated with lines of half as many, and with a Fourier series that is smoother from one line to the next, each time with other random shifts. That changes the given tables of Seebeck coefficients and conductivities by 1% or less, with a coefficient's size taken as at least 86 μV/K and at most 500. The values along an axis are null wherever it conducts under 2% as well as the best, since the fit's errors of a few meV can exceed the bands' own dispersion along it.", "The undoped crystal's own electrons and holes change the coefficient by 10 μV/K or more up to 10¹⁹ per cm³ at 600 K and up to 10²⁰ at 900 K, and the second set's often at heavier doping and lower temperature too. Those values, of which some even have their sign reversed, hang on the gap, and on giving electrons and holes the same relaxation time.", "The values without an axis are for grains of all orientations side by side. It can conduct under 5% as well along c as it does at best, so the coefficient there is of little use, and a few carriers of the other sign can set it.", "The highest power factor is sought among the dopings of 10¹⁷ to 10²¹ per cm³ that give the coefficient the carriers' own sign, and leave the Fermi level within 0.5 eV of the gap. At 300, 600 and 900 K it is still rising at one of those limits.", "The remaining notes are on the crystal's structure and ground state.", "At its size, the gap in r²SCAN+rVV10 is typically 20 to 40% too narrow, by our tests, and can be under half the real one."]}, "run_times": {"this_property": ["r²SCAN single point, 2 runs (5 atoms): 5 s (75 k-points) and 8 s (243 k-points) on 4 vCPUs (AMD EPYC).", "r²SCAN single point with band energies, 2 runs (5 atoms, 144 k-points): 8 s (bands at 13 k-points) and 12 s (bands at 70 k-points) on 4 vCPUs (AMD EPYC).", "r²SCAN+SOC single point with band energies, 4 runs (5 atoms, 144 k-points): from 7 s (bands at 31 k-points) to 18 s (bands at 121 k-points) on 16 vCPUs, summing to 53 s.", "r²SCAN+SOC single point with band energies, 2 runs (5 atoms, 144 k-points): 20 s (bands at 3 k-points) and 28 s (bands at 7 k-points) on 4 vCPUs (Intel Xeon).", "Gaussian-process model of a hybrid's correction to the bands, 3 runs: 1 s each on 4 vCPUs (Intel Xeon), summing to 3 s.", "HSE06+SOC single point with band energies, 2 runs (5 atoms, 36 k-points, light settings): 70 s (bands at 16 k-points) and 1.8 min (bands at 20 k-points) on 16 vCPUs (AMD EPYC).", "r²SCAN+SOC single point with band energies, 2 runs (5 atoms, 144 k-points): 39 s (bands at 102 k-points) and 43 s (bands at 103 k-points) on 16 vCPUs (Intel Xeon).", "BoltzTraP2, band interpolation and Boltzmann transport, 3 runs (5 atoms, 4 bands): from 10 s to 15 s (both of those: 440 irreducible k-points) on 4 vCPUs, summing to 39 s.", "BoltzTraP2, band interpolation and search for valleys (5 atoms, 4 bands, 241 irreducible k-points): 4 s on 4 vCPUs (AMD EPYC).", "Together these used 91 vCPU-minutes."]}}